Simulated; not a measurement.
{"formula": "CsUTe2", "space_group": "P6_3/mmc", "property": "electric field gradients and quadrupole couplings", "method": {"name": "r²SCAN+rVV10", "program": "dft", "known_error": "In our tests on 74 crystals, none a known magnet or with a U, 83 quadrupole couplings lay typically 10% from the measured ones, but small ones can be far off, and in four salts with nearly degenerate d orbitals Fe's Mössbauer splittings were mostly 1.6 to 3 times too large."}, "notes": ["The gradients are for atoms at rest. Vzz is the tensor's principal value of largest size. A coupling is the size of eQVzz/h, for the isotope's tabulated quadrupole moment Q (Stone, IAEA, INDC(NDS)-0833, 2021).", "Spin–orbit coupling is left out, which can move the gradients at and beside U and Te. In our tests it moved some heavy elements' by next to nothing, and Bi's in Bi₂Se₃ by over half.", "The gradients are those of the magnetic state, whose order, uneven filling of the orbitals or slight distortion can give a site a gradient or an asymmetry that the structure's symmetry forbids. Where it makes a site's atoms differ, the largest is given. An NQR line leaves out the hyperfine field of that order, which would split it.", "The remaining notes are on the crystal's structure and ground state.", "A partly filled 5f shell has several states in r²SCAN, and a calculation can end in one that is up to 0.1 eV per atom above the lowest, with another gap and another ranking of the magnetic orders.", "The ground state's moments on uranium are the spins alone, without the orbital moments that spin–orbit coupling brings. The real moments on uranium, and their order, may be quite different, or they may vanish.", "Spin–orbit coupling, which is left out, splits the 5f bands of uranium, and may change the band gap markedly.", "r²SCAN+rVV10 can choose the wrong magnetic order, or give one to a crystal that really has none."], "caution": "The crystal's structure or ground state is in some doubt; see the notes after the results.", "structure": {"cell": {"a": 4.635, "c": 17.758}, "sites": [["Cs", "2c", "1/3", "2/3", 0.25], ["U", "2a", 0, 0, 0], ["Te", "4f", "1/3", "2/3", 0.5986]], "relaxed_in": "r²SCAN+rVV10", "starting_structure": "a calculated one from the Alexandria database"}, "values": {"sites": {"Cs": {"Vzz_1e21_V_per_m2": -9.51, "asymmetry": 0.0, "Vzz_axis": "along c", "isotope": "133Cs", "quadrupole_coupling_size_MHz": 0.789, "highest_NQR_line_MHz": 0.169}, "U": {"Vzz_1e21_V_per_m2": null}, "Te": {"Vzz_1e21_V_per_m2": -0.104, "asymmetry": 0.0}}}, "ground_state": {"method": "r²SCAN+rVV10", "program": "dft", "energy_above_hull_meV_per_atom": 0, "magnetic_order": "antiferromagnetic"}, "notes_on_the_results": {"notes": ["In 10²¹ V/m², Vzz comes out as +1.04 (asymmetry 0.00) at U. That isn't given as a value, since the f shell may be partly filled, and this calculation can't be relied on for which of its orbitals are filled.", "The remaining notes are on the crystal's structure and ground state.", "In r²SCAN+rVV10, a gap as narrow as this crystal's is often half the real one, or less."]}, "run_times": {"this_property": ["r²SCAN+rVV10 single point with electric field gradients, 2 runs (16 atoms, 128 k-points, spin-polarised): 4.0 to 7.0 min each on 16 vCPUs (Intel Xeon)."]}}